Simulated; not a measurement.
{"formula": "MgZrIn2", "space_group": "P4/mmm", "property": "optical response and colour of a metal", "method": {"name": "r²SCAN", "program": "dft", "known_error": "In our tests on 21 metals, its reflectance near 633 nm missed the measured one by 4 percentage points in the median, but by 19 to 28 in copper, TiN and AuAl₂, and in an earlier test by 38 in VN."}, "notes": ["The spectrum is that of independent particles, without local fields or spin–orbit coupling. The free electrons' damping isn't calculated, but taken as 0.1 eV. The transitions between bands are smeared by 0.1 eV, and their lifetimes, which would smooth peaks and dips, are left out.", "A reflectance is a flat surface's at normal incidence, and the colour is that of its mirror reflection in daylight. They and ε are means over polarisations. The film is free-standing and has that mean ε, and the sunlight is AM1.5G. The sphere is far smaller than the wavelength, and a value for a range is a mean over photon energy.", "The lowest plasmon is taken as the first energy at which ε₁ rises through zero with an ε₂ under 2, or under 5 if that zero is sharp. The strongest peak of energy loss can lie far higher. Over 8 eV ε₁ often grazes zero, so the plasmon can be many eV wide, and another zero could have counted. Its energy hasn't been tested against measurement."], "values": {"unscreened_plasma_energy_of_free_electrons_eV": 4.82, "least_unscreened_plasma_energy_over_polarisations_eV": 4.73, "polarisation_of_plasmon_and_onset": "none, as they are those of the mean ε", "lowest_plasmon_eV": 13.22, "interband_onset_eV": null, "reflectance_percent": {"450 nm": 55, "550 nm": 53, "633 nm": 53, "650 nm": 53}, "permittivity_at_633_nm": {"ε1": 6.5, "ε2": 24}, "interband_ε2": {"0.5 eV": 16, "0.75 eV": 18, "1 eV": 17, "1.25 eV": 15, "1.5 eV": 18, "2 eV": 23, "3 eV": 16, "5 eV": 13}, "colour_CIELAB": {"L*": 78, "a*": 1, "b*": -1, "C*": 1}, "sunlight_absorbed_by_an_opaque_piece_percent": 46, "daylight_through_a_10_nm_film_percent": 20, "width_of_hyperbolic_range_eV": 0.0, "absorption_of_a_small_sphere_in_water_um2_per_um3": {"400 to 700 nm": 13, "700 to 1350 nm": 5.6}, "mean_interband_ε2_from_800_to_2500_nm": 17}, "structure": {"cell": {"a": 4.457, "c": 4.319}, "sites": [["Mg", "1a", 0, 0, 0], ["Zr", "1c", 0.5, 0.5, 0], ["In", "2e", 0, 0.5, 0.5]], "relaxed_in": "r²SCAN", "starting_structure": "a calculated one from the Alexandria database"}, "ground_state": {"method": "r²SCAN", "program": "dft", "energy_above_hull_meV_per_atom": 0, "magnetic_order": "none"}, "notes_on_the_results": {"notes": ["The free electrons' plasma energy is 4.82 eV (4.7 across c and 5.0 along c). The mean ε₁ first rises through zero at 1.07 eV, but with an ε₂ of 18 that is too damped to count as a plasmon. The lowest zero that is sharp, or has little loss, is the plasmon at 13.22 eV.", "Up to 8 eV, the mean ε₂ of the transitions between bands has local peaks of 18 at 0.8 eV, 24 at 1.9 eV and 15 at 4.4 eV. It is already over 1 at 0.3 eV, the lowest energy that is looked at, so no onset is given. A clear window, in which it stays under 1 just above the plasmon, is looked for only where the plasmon lies under 5 eV.", "The absorption of a small sphere of it in water has no strong, clear peak between 0.5 and 5 eV, but rises to 41 μm² per μm³ by 5 eV. The sphere's plasmon needs ε₁ near −3.5 and a small ε₂.", "From 3.90 eV to 4.58 eV, ε₁ is negative for one polarisation and positive for another, and that is the widest of several such stretches. But to count as hyperbolic it has to be larger in size than ε₂ in both, and no such range is 0.05 eV wide. Within that stretch it comes nearest at 4.32 eV, where ε is −2.6 + 15i across c and 2.6 + 14i along c."]}, "run_times": {"this_property": ["r²SCAN single point with independent-particle optics (4 atoms, 686 k-points, 56 bands, k·p interpolation between the k-points): 32 s on 4 vCPUs (AMD EPYC)."]}}